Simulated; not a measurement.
{"formula": "Na3B5O9·H2O", "space_group": "Pca2_1", "property": "band gap under pressure", "method": {"name": "r²SCAN, from cells of slightly less and more volume with the shape and atoms relaxed, at 0 K", "program": "dft", "known_error": "In our tests of r²SCAN on nine mostly stiff crystals without moments, the gap's dE/d ln V was on average 1.0 eV from the measured one and its dE/dP 7 meV per GPa, though a soft crystal's error per GPa can be many times that."}, "notes": ["The remaining notes are on the crystal's structure and ground state.", "The gap in r²SCAN is typically 20 to 30% too narrow, by our tests."], "values": {"gap_slope_with_pressure_meV_per_GPa": 92.7, "gap_slope_with_log_volume_eV": -6.7, "least_direct_gap_slope_with_log_volume_eV": -6.7, "hydrostatic_bulk_modulus_GPa": 72.3}, "structure": {"cell": {"a": 11.214, "b": 6.035, "c": 11.093}, "sites": [["Na", "4a", 0.0719, 0.0251, 0], ["Na", "4a", 0.1381, 0.4151, 0.4932], ["Na", "4a", 0.2435, 0.1502, 0.2502], ["H", "4a", 0.1824, 0.9053, 0.4262], ["H", "4a", 0.1814, 0.9157, 0.5682], ["B", "4a", 0.0405, 0.8288, 0.24], ["B", "4a", 0.0403, 0.7756, 0.7511], ["B", "4a", 0.0875, 0.4338, 0.8705], ["B", "4a", 0.1044, 0.5381, 0.0916], ["B", "4a", 0.2475, 0.6363, 0.2558], ["O", "4a", 0.0062, 0.6162, 0.8312], ["O", "4a", 0.0326, 0.7137, 0.1207], ["O", "4a", 0.0425, 0.0721, 0.2131], ["O", "4a", 0.0623, 0.2207, 0.8129], ["O", "4a", 0.0659, 0.3995, 0.0017], ["O", "4a", 0.1526, 0.7768, 0.2996], ["O", "4a", 0.1548, 0.7844, 0.7081], ["O", "4a", 0.203, 0.0026, 0.4964], ["O", "4a", 0.2094, 0.4976, 0.1502], ["O", "4a", 0.2112, 0.4957, 0.8522]], "relaxed_in": "r²SCAN", "starting_structure": "a calculated one from the Materials Project"}, "ground_state": {"method": "r²SCAN", "program": "dft", "energy_above_hull_meV_per_atom": 0, "band_gap_eV": 5.38, "magnetic_order": "none"}, "notes_on_the_results": {"notes": ["With 2% less and more volume (steps of 0.02 in ln V), and the shape and atoms relaxed, the pressure changes by +1.51 and −1.38 GPa, which is a bulk modulus of 72.3 GPa. Each 1% of volume changes a by 0.31%, b by 0.31% and c by 0.38%.", "The r²SCAN gap changes by +135 meV when squeezed and by −133 meV when stretched, so dE/d ln V is −6.70 eV and dE/dP is 92.7 meV per GPa.", "The gap stays direct, so the least direct gap has nearly the same slope."]}, "run_times": {"this_property": ["r²SCAN relaxation in a fixed cell, 6 runs (80 atoms, 54 k-points): from 87 s (4 steps) to 3.6 min (6 steps) on 16 vCPUs (Intel Xeon), summing to 15 min.", "r²SCAN single point with band energies, 3 runs (80 atoms, 12 k-points, bands at 19 k-points): 26 to 36 s each on 16 vCPUs (Intel Xeon), summing to 96 s.", "Together these used 4.3 vCPU-hours."]}}